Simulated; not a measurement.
{"formula": "ZrFeB4", "space_group": "Pbam", "property": "orbital make-up of the electronic states", "method": {"name": "r²SCAN, with Löwdin's projections of the states", "program": "our DFT code", "known_error": "In our tests on 61 crystals, our DFT code and VASP agreed within 0.05 eV on a centre and 1 point on a share nine times in ten, but another choice of orbitals often changes a share by 10 to 60% of itself, and typically moves a centre by 0.1 eV, or by 0.3 for an early metal's d and 0.7 for a metal's p."}, "notes": ["Our DFT code projects the states on free atoms' orbitals, made orthogonal by Löwdin's method, and our own script averages over energy, so counts and shares are approximate.", "A shell's centre is the mean energy of the middle 80% of its filled states, over all its element's atoms, and its marks are the means around their 10% and 90% points. Its count includes its share of the bonds, so a formally empty shell has one too.", "Energies are from the Fermi level, and states are counted down to −12 eV, or −17 for Zr 4d and B 2p. A shell may have gaps between its marks, so its centre is a mean and needn't be a level. Weight in a distant band can pull a mark far out, and the centre too.", "Densities of states are of both spins, and are converged to about 5%, except beside narrow peaks and in dips. Those at the Fermi level are averaged over about 0.1 eV, so beside a steep edge they take in its tail.", "The rest of the states lies in shells that aren't named, such as most elements' outer s, or in no orbital, as between the atoms. Most metals' empty p shells aren't projected on, so their neighbours' counts and shares take in part of that weight.", "The remaining notes are on the crystal's structure and ground state.", "r²SCAN can give a metal moments that are too large, or that the real one lacks, and can choose the wrong order."], "values": {"filled_shells": {"Zr 4d": {"electrons_per_atom": 2.9, "centre_eV": -4.26, "lower_mark_eV": -9.6, "upper_mark_eV": -1.0}, "Fe 3d": {"electrons_per_atom": 6.8, "centre_eV": -2.62, "lower_mark_eV": -5.5, "upper_mark_eV": -0.6}, "B 2p": {"electrons_per_atom": 2.6, "centre_eV": -5.45, "lower_mark_eV": -10.4, "upper_mark_eV": -2.2}}, "states_at_the_fermi_level_per_eV_per_atom": 0.24, "mean_states_per_eV_per_atom_in_ranges_from_the_fermi_level": {"−1.5 to 0 eV": 0.34, "−0.3 to 0 eV": 0.3, "0 to 0.3 eV": 0.25, "0 to 1.5 eV": 0.32}, "shares_at_the_fermi_level_percent": {"Fe 3d": 58, "B 2p": 21, "Zr 4d": 17, "the rest": 3}, "states_at_the_fermi_level_per_eV_per_atom_of_its_element": {"Zr 4d": 0.25, "Fe 3d": 0.84, "B 2p": 0.077}}, "structure": {"cell": {"a": 5.765, "b": 11.176, "c": 3.283}, "sites": [["Zr", "4g", 0.1269, 0.1512, 0], ["Fe", "4g", 0.1305, 0.4111, 0], ["B", "4h", 0.0255, 0.6932, 0.5], ["B", "4h", 0.1152, 0.5474, 0.5], ["B", "4h", 0.1342, 0.9679, 0.5], ["B", "4h", 0.2131, 0.8138, 0.5]], "relaxed_in": "r²SCAN", "starting_structure": "a calculated one from the Open Quantum Materials Database"}, "ground_state": {"method": "r²SCAN", "program": "our DFT code", "energy_above_hull_meV_per_atom": 0, "magnetic_order": "antiferromagnetic"}, "notes_on_the_results": {"notes": ["Within 1.5 eV of the Fermi level the density of states, per eV and atom and averaged over about 0.1 eV, is highest (0.55) at −1.45 eV. Within 1.5 eV of the Fermi level it is lowest (0.23) at +0.05 eV."]}, "run_times": {"this_property": ["Our DFT code, r²SCAN single point with density of states (48 atoms, 144 k-points, 720-point k-mesh for the density of states, spin-polarised): 7.2 min on 16 vCPUs (Intel Xeon)."]}}